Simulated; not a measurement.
{"formula": "BaAg2GaSe4", "space_group": "I222", "property": "electric field gradients and quadrupole couplings", "method": {"name": "r²SCAN+rVV10", "program": "dft", "known_error": "In our tests on 74 crystals, 83 quadrupole couplings of various elements lay typically 10% from the measured ones, and within 25% four times in five, though small ones can be far off."}, "notes": ["The gradients are for atoms at rest. Vzz is the tensor's principal value of largest size. A coupling is the size of eQVzz/h, for the isotope's tabulated quadrupole moment Q (Stone, IAEA, INDC(NDS)-0833, 2021)."], "caution": "Some of these results are doubtful; see the notes after them.", "structure": {"cell": {"a": 7.06, "b": 7.165, "c": 8.032}, "sites": [["Ag", "4i", 0, 0, 0.3043], ["Ba", "2b", 0.5, 0, 0], ["Ga", "2d", 0, 0.5, 0], ["Se", "8k", 0.1981, 0.3007, 0.1662]], "relaxed_in": "r²SCAN+rVV10", "starting_structure": "a calculated one from the Alexandria database"}, "values": {"sites": {"Ag": {"Vzz_1e21_V_per_m2": -7.69, "asymmetry": 0.97}, "Ba": {"Vzz_1e21_V_per_m2": -2.21, "asymmetry": 0.2, "isotope": "137Ba", "quadrupole_coupling_size_MHz": 12.6, "highest_NQR_line_MHz": 6.34}, "Ga": {"Vzz_1e21_V_per_m2": 1.1, "asymmetry": 0.55, "Vzz_axis": "along c", "isotope": "69Ga", "quadrupole_coupling_size_MHz": 4.56, "highest_NQR_line_MHz": 2.39}, "Se": {"Vzz_1e21_V_per_m2": -25.5, "asymmetry": 0.21}}}, "ground_state": {"method": "r²SCAN+rVV10", "program": "dft", "energy_above_hull_meV_per_atom": 10, "magnetic_order": "none"}, "notes_on_the_results": {"notes": ["By Löwdin's projections, Ga's p orbital along the axis of Vzz holds 0.59 electrons, and the two across it 0.60 each on average. These counts move charge from anions to cations, so they compare only between sites with like neighbours, and to about 0.03 electron. In our tests an imbalance of under 0.2 electron followed the gradient poorly.", "At Ag, Ba and Se, a coarser mesh of k-points may change the gradient by up to a quarter, or by 0.04 × 10²¹ V/m² where it is small.", "Where the asymmetry is near 1, Vzz's sign and axis say little."]}, "run_times": {"this_property": ["r²SCAN+rVV10 single point with electric field gradients, 2 runs (8 atoms): 24 s (10×10×10 k-mesh) and 34 s (2,000 k-points) on 16 vCPUs (AMD EPYC).", "r²SCAN+rVV10 single point (8 atoms, 432 k-points): 50 s on 4 vCPUs (AMD EPYC).", "Together these used 19 vCPU-minutes."]}}